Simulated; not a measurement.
{"formula": "CdNiGe2O6", "space_group": "C2/c", "property": "magnetic ground state among collinear orders", "method": {"name": "r²SCAN+U (U = 2.4 eV on Ni)", "program": "dft", "known_error": "On oxides and halides with a U in our tests, it told rightly whether a magnet has a net moment or is an antiferromagnet in 158 of 184, missed measured ordered moments by 0.3 μB on average, and gave an order to 10 of 11 that really have none. Its competing phases and elements may have used any of our builds. Put on one zero, their energies agreed within 0.13 meV per atom in nine of ten, but about one magnetic run in fifty ended in another state."}, "notes": ["The moments are spins alone, and a site's is that within a sphere whose radius is about 0.4 of its atom's shortest bond.", "A label such as O1 counts that element's sites, in the structure's order.", "In our tests on oxides of divalent Mn or Ni, the gap in r²SCAN with a U was mostly too narrow, by up to 1.8 eV."], "caution": "Some of these results are doubtful; see the notes after them.", "structure": {"cell": {"a": 9.948, "b": 9.093, "c": 5.334, "beta": 103.65}, "sites": [["Cd", "4e", 0, 0.2138, 0.25], ["Ni", "4e", 0, 0.5899, 0.25], ["Ge", "8f", 0.2081, 0.0946, 0.7867], ["O", "8f", 0.1123, 0.4164, 0.1278], ["O", "8f", 0.129, 0.2528, 0.648], ["O", "8f", 0.1417, 0.0502, 1.0616]], "relaxed_in": "r²SCAN+U (U = 2.4 eV on Ni)", "starting_structure": "a calculated one from the Alexandria database"}, "values": {"magnetic_order": "antiferromagnetic", "kind_of_order_is_decided_in_this_method": true, "net_moment_μB_per_formula_unit": 0.0, "site_moments_μB": {"Ni": [1.72, -1.72], "O1": [0.06, -0.06]}, "list_of_orders": [{"order": "the ground state's order (spins opposed in none of the Ni–Ni pairs at 3.13 Å, all at 5.84 Å and all at 6.74 Å)", "energy_meV_per_magnetic_atom": -2.7}, {"order": "spins opposed in half of the Ni–Ni pairs at 3.13 Å, all at 5.84 Å and half at 6.74 Å", "energy_meV_per_magnetic_atom": -2.1}, {"order": "spins opposed in all of the Ni–Ni pairs at 3.13 Å, all at 5.84 Å and none at 6.74 Å", "energy_meV_per_magnetic_atom": -1.4}, {"order": "spins opposed in none of the Ni–Ni pairs at 3.13 Å, half at 5.84 Å and half at 6.74 Å", "energy_meV_per_magnetic_atom": -1.4}, {"order": "parallel spins", "energy_meV_per_magnetic_atom": 0}]}, "ground_state": {"method": "r²SCAN+U", "program": "dft", "energy_above_hull_meV_per_atom": 9}, "notes_on_the_results": {"notes": ["By their coarse meshes of k-points, the list's energies can be several meV off.", "The crystal's relaxation moved far from the starting structure.", "Spins are parallel out to 5.33 Å, and opposed in all of the Ni–Ni pairs at 5.84 Å and in all at 6.74 Å. The spins form alternating (100) layers, 4.8 Å apart.", "This is the lowest state found from 11 collinear starts. The list's distances and energies, per Ni, are from rougher runs with fewer k-points, on the structure relaxed from parallel spins. With the full k-points, and relaxed only where that promised a gain, this state lies 2.7 meV per Ni below parallel spins. Relaxing this order promised next to no gain, so its structure is the one to which the parallel start relaxed. The list leaves out further states, from −1.1 up."]}}